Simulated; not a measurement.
{"formula": "Fe2(SeO3)3", "space_group": "P6_3/m", "property": "vacancy", "of": {"defect": "Se vacancy", "charge": 0}, "method": {"name": "r²SCAN+U (U = 2.5 eV on Fe) supercell, relaxed in a fixed cell", "program": "dft", "known_error": ""}, "notes": ["It is in an antiferromagnetic supercell of 84 atoms that repeats every 10.8 Å.", "No start put an electron or a hole on a chosen atom, so a lower state in which one is trapped may have been missed.", "In the compound the chemical potential of Se is at most its element's, and wherever it is lower, the vacancy costs less by as much.", "Only the neutral defect was calculated, though in a crystal with a gap a charged one may cost less.", "The remaining notes are on the crystal's structure and ground state.", "In our tests on oxides, the gap in r²SCAN with a U missed measured ones by 0.5 eV on average, and was about as often too wide as too narrow.", "r²SCAN+U can choose the wrong magnetic order, or give one to a crystal that really has none."], "values": {"formation_energy_with_its_atom_put_in_its_element_eV": 5.13, "the_same_with_no_atom_moved_eV": 8.36, "element_as": "trigonal Se (space group P3_121)", "change_of_net_moment_muB": 2.0}, "structure": {"cell": {"a": 7.942, "c": 7.371}, "sites": [["Fe", "4f", "1/3", "2/3", 0.0467], ["Se", "6h", 0.3056, 0.0331, 0.25], ["O", "6h", 0.1203, 0.5221, 0.25], ["O", "12i", 0.1781, 0.7599, 0.5706]], "relaxed_in": "r²SCAN+U (U = 2.5 eV on Fe)", "starting_structure": "a measured one from the Crystallography Open Database"}, "ground_state": {"method": "r²SCAN+U", "program": "dft", "energy_above_hull_meV_per_atom": 0, "magnetic_order": "antiferromagnetic"}, "notes_on_the_results": {"notes": ["Relaxing moves the nearest atoms: 3 O by between 0.70 Å inwards and 0.16 Å outwards. That counts only the distance from the site, and the whole move is up to 1.31 Å. The distances that shorten by 0.4 Å or more, to under 3.6 Å, are 1 O–O from 2.64 to 1.21 Å, 1 Fe–O from 3.91 to 3.14 Å, 2 O–O from 3.99 to 3.38 Å and 1 O–O from 4.68 to 3.58 Å.", "The crystal's gap in r²SCAN+U is 2.71 eV, and the vacancy leaves 2.0 electrons in it, about 0.3 eV above the valence band, and 2.0 electrons in it, about 0.7 eV above the valence band, and 1.0 empty states in it, about 1.7 eV above the valence band, and 5.0 empty states in it, about 2.3 eV above the valence band. Further empty levels lie down to about 0.2 eV under the conduction band.", "A learned potential (PET-OMat) gave DFT its first guess. It also pushed the atoms around this vacancy to look for other minima, and the lowest that it reached in that way led DFT to a higher form. Four further starting structures for DFT had a new bond between two of the vacancy's anions, or one anion moved into the empty site. Those gave no clearly lower form. Also relaxed: the same site from a pushed guess, 0.08 eV higher (its largest move is O's 1.58 Å, its shortest new contact is O–O at 1.41 Å and its highest filled level lies about 1.5 eV above the valence band); the same site from a starting structure with an anion in the empty site, 0.16 eV higher (its largest move is O's 1.55 Å, its shortest new contact is O–O at 1.38 Å and its highest filled level lies about 1.4 eV above the valence band); the same site from the undistorted crystal, 0.35 eV higher (its largest move is O's 0.76 Å, its shortest new contact is O–O at 1.29 Å and its highest filled level lies about 0.8 eV above the valence band); the same site from a starting structure with bonded anions, 0.44 eV higher; the same site from a starting structure with bonded anions, 0.73 eV higher."]}, "run_times": {"this_property": ["The learned potential PET-OMat, relaxations of a supercell with a vacancy (83 atoms, 1 defect position): 4.0 min on 16 vCPUs (AMD EPYC).", "r²SCAN+U relaxation in a fixed cell, 8 runs (9 k-points, spin-polarised): from 2.0 min (83 atoms, 8 steps) to 12 min (83 atoms, 16 steps) on 16 vCPUs (Intel Xeon), summing to 40 min.", "r²SCAN+U single point, 4 runs (spin-polarised): from 28 s (28 atoms, 81 k-points) to 3.3 min (83 atoms, 3×3×3 k-mesh) on 16 vCPUs, summing to 7.5 min.", "r²SCAN+U single point (28 atoms, 3×3×3 k-mesh, spin-polarised): 39 s on 4 vCPUs (Intel Xeon).", "Together these used 14 vCPU-hours.", "Its runs, timed or not, include those on the perfect crystal, but not any shared ones behind its element's energy."]}}